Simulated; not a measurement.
{"formula": "Cs3CuCd2Cl9", "space_group": "C2/m", "property": "magnetic ground state among collinear orders", "method": {"name": "r²SCAN+U+rVV10 (U = 3 eV on Cu)", "program": "dft", "known_error": "It can choose the wrong order, or give one to a crystal that really has none, and on three antiferromagnets of divalent Cu in our tests, r²SCAN with a U made the strongest coupling 1.3 to 1.9 times the measured one. Its competing phases and elements may have used any of our builds. Put on one zero, their energies agreed within 0.13 meV per atom in nine of ten, but about one magnetic run in fifty ended in another state."}, "notes": ["The moments are spins alone, and a site's is that within a sphere whose radius is about 0.4 of its atom's shortest bond.", "A label such as Cl4 counts that element's sites, in the structure's order.", "In our tests on five chlorides and bromides, the gap in r²SCAN with a U was up to 1.5 eV too narrow.", "With a U, an order of the d orbitals can distort a crystal far more than it really does."], "caution": "Some of these results are doubtful; see the notes after them.", "values": {"magnetic_order": "antiferromagnetic", "kind_of_order_is_decided_in_this_method": true, "net_moment_μB_per_formula_unit": 0.0, "site_moments_μB": {"Cu": [0.59, -0.59], "Cl4": [0.06, -0.06]}, "list_of_orders": [{"order": "the ground state's order (spins opposed in all of the Cu–Cu pairs at 7.17 Å, half at 7.30 Å and all at 8.90 Å)", "energy_meV_per_magnetic_atom": -8.6}, {"order": "spins opposed in all of the Cu–Cu pairs at 7.17 Å, half at 7.30 Å and none at 8.90 Å", "energy_meV_per_magnetic_atom": -8.2}, {"order": "spins opposed in none of the Cu–Cu pairs at 7.17 Å, none at 7.30 Å and all at 8.90 Å", "energy_meV_per_magnetic_atom": -2.1}, {"order": "parallel spins", "energy_meV_per_magnetic_atom": 0}]}, "structure": {"cell": {"a": 12.723, "b": 7.172, "c": 8.896, "beta": 91.74}, "sites": [["Cs", "2a", 0, 0, 0], ["Cs", "4i", 0.33, 0, 0.6676], ["Cu", "2c", 0, 0, 0.5], ["Cd", "4i", 0.3368, 0, 0.1749], ["Cl", "2b", 0, 0.5, 0], ["Cl", "4e", 0.25, 0.25, 0], ["Cl", "4i", 0.1786, 0, 0.3383], ["Cl", "8j", 0.0711, 0.2316, 0.658]], "relaxed_in": "r²SCAN+U+rVV10 (U = 3 eV on Cu)", "starting_structure": "a calculated one from the Alexandria database"}, "ground_state": {"method": "r²SCAN+U+rVV10", "program": "dft", "energy_above_hull_meV_per_atom": 19}, "notes_on_the_results": {"notes": ["By their coarse meshes of k-points, the list's energies can be several meV off.", "The crystal's relaxation began in space group P-3m1 with 15 atoms in the primitive cell, and didn't keep that symmetry.", "Spins are opposed in all of the Cu–Cu pairs at 7.17 Å and in half at 7.30 Å. The spins form alternating (−1 1 1) layers, 5.1 Å apart. With its spins parallel, the net moment is 1.00 μB per formula unit, which counts the spin outside the spheres too.", "This is the lowest state found from seven collinear starts. The list's distances and energies, per Cu, are from rougher runs with fewer k-points, on the structure relaxed from parallel spins. With the full k-points, and relaxed only where that promised a gain, this state lies 8.7 meV per Cu below parallel spins. Relaxing this order promised next to no gain, so its structure is the one to which the parallel start relaxed. The list leaves out further states, from +0.7 up.", "The electrons with a U may settle in several states, and this is the lowest that a search found in this cell. The orbitals with a U have less symmetry than the starting structure, and the atoms were free to follow. A run that starts from free atoms' orbitals, with high parallel spins, ends instead in a metal. That lies 5 meV per atom above the lowest state that a search of the orbitals finds, with both on a starting guess that a learned potential had relaxed and DFT hadn't."]}}